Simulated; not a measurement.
{"formula": "Sr6In5", "space_group": "Immm", "property": "relaxed structure and formation energy", "method": {"name": "r²SCAN", "program": "dft", "known_error": "On alloys and other crystals with few anions or none in our tests, it missed measured formation enthalpies by 0.05 eV per atom and volumes by 1.5% on average. Its competing phases and elements may have used any of our builds. Put on one zero, their energies agreed within 0.13 meV per atom in nine of ten, but about one magnetic run in fifty ended in another state."}, "notes": ["A learned potential took the relaxation's first steps, and DFT finished it. No distortion of lower symmetry was looked for, except any that an order of spins or orbitals brings, so the crystal may be unstable against one.", "The hull is built from a list of measured and predicted phases of these elements, in the same method. Most of those were relaxed by a learned potential and then loosely by DFT, which in a few left the potential's cell as it was.", "The states at the Fermi level are averaged over about 0.1 eV.", "A label such as Sr1 counts that element's sites, in the structure's order.", "The formation energy is relative to fcc Sr (ferromagnetic in r²SCAN, unlike the real metal; the moments lower that metal by about 8 meV per Sr atom) and tetragonal In.", "Our list of phases has no other structure of this formula, so none was compared."], "caution": "Some of these results are doubtful; see the notes after them.", "structure": {"cell": {"a": 5.706, "b": 8.185, "c": 17.133}, "sites": [["Sr", "4g", 0, 0.2493, 0], ["Sr", "8l", 0, 0.2489, 0.3367], ["In", "2b", 0, 0.5, 0.5], ["In", "4i", 0, 0, 0.1712], ["In", "4j", 0.5, 0, 0.3283]], "relaxed_in": "r²SCAN", "before_relaxation": {"source": "a calculated one from the Alexandria database", "space_group": "Immm", "cell": {"a": 5.703, "b": 8.217, "c": 17.148}, "sites": [["Sr", "4g", 0, 0.2499, 0], ["Sr", "8l", 0, 0.2479, 0.3374], ["In", "2b", 0, 0.5, 0.5], ["In", "4i", 0, 0, 0.1724], ["In", "4j", 0.5, 0, 0.3268]]}}, "values": {"formation_energy_eV_per_atom": -0.488, "energy_above_hull_meV_per_atom": 39, "cohesive_energy_eV_per_atom": 2.56, "band_gap_eV": 0.0, "states_at_fermi_level_per_eV_per_atom": 0.47, "unenhanced_sommerfeld_coefficient_mJ_per_K2_per_mol_of_atoms": 1.1, "density_g_per_cm3": 4.57, "volume_Å3_per_atom": 36.37, "magnetic_order": "ferrimagnetic", "kind_of_order_is_decided_in_this_method": true, "net_moment_μB_per_formula_unit": 0.91, "dimensions_of_bonding": 3, "is_polar": false, "nearest_neighbours_Å": {"Sr–In": 3.47}, "neighbours": {"Sr1": "6 In (2 at 3.51, 2 at 3.57 and 2 at 3.59 Å) and 6 Sr (4 at 4.00, 1 at 4.08 and 1 at 4.10 Å)", "Sr2": "7 In at 3.47 to 3.52 Å and 6 Sr at 4.00 to 4.12 Å", "In1": "8 Sr (4 at 3.47 and 4 at 3.51 Å) [cube]", "In2": "8 Sr (2 at 3.49, 4 at 3.52 and 2 at 3.57 Å)", "In3": "8 Sr (2 at 3.50, 4 at 3.51 and 2 at 3.59 Å)"}, "shortest_distances_of_other_pairs_Å": {"In–In": 3.92}, "lowest_mixture_of_other_formulas": [{"formula": "SrIn", "space_group": "Fdd2", "share_of_atoms": 0.545, "formation_energy_eV_per_atom": -0.564, "structure_is_from": "the Materials Project"}, {"formula": "Sr3In2", "space_group": "C2/c", "share_of_atoms": 0.455, "formation_energy_eV_per_atom": -0.484, "structure_is_by_analogy": true}], "energy_above_that_mixture_meV_per_atom": 39}, "notes_on_the_results": {"notes": ["The relaxed crystal is itself among the listed phases, one from Alexandria.", "DFT often gives a metal weak moments that the real one lacks, so this one's may not be real."]}, "run_times": {"relaxation_and_ground_state": ["The learned potential PET-MAD, first guess at the structure, which DFT may not use (11 atoms): 15 s on 4 vCPUs (AMD EPYC).", "r²SCAN single point, 12 runs (11 atoms): from 10 s (72 k-points, light settings) to 2.1 min (72 k-points, spin-polarised, light settings) on 4 vCPUs (AMD EPYC), summing to 12 min.", "r²SCAN single point, 16 runs (22 atoms, 36 k-points, spin-polarised, light settings): 13 to 47 s each on 16 vCPUs, summing to 5.3 min.", "r²SCAN relaxation, 3 runs (11 atoms): from 14 s (240 k-points, 3 steps) to 32 s (240 k-points, spin-polarised, 3 steps) on 16 vCPUs (AMD EPYC), summing to 70 s.", "r²SCAN single point with band energies (11 atoms, 240 k-points, bands at 116 k-points, spin-polarised): 31 s on 16 vCPUs (AMD EPYC).", "Together these used 2.7 vCPU-hours."]}}